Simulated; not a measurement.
{"formula": "C12H6N4O2Zn", "space_group": "Pc", "property": "spin–orbit splittings at the band edges", "method": {"name": "r²SCAN with spin–orbit coupling", "program": "dft", "known_error": "In our tests on 11 semiconductors with no atom heavier than tellurium, r²SCAN's split-off energies were typically 5% under the measured ones (in Carrier and Wei, arXiv:cond-mat/0403409), while its gaps are usually too narrow, and its spin splittings have had only one test against measurement (Sakano et al., arXiv:1205.3005)."}, "notes": ["The bands, and so the gap, were made self-consistent with spin–orbit coupling, with no atom moved.", "Coordinates of k are in the reciprocal axes of the conventional cell.", "The remaining notes are on the crystal's structure and ground state.", "The gap in r²SCAN+rVV10 is typically 20 to 30% too narrow, by our tests."], "values": {"r²SCAN_gap_without_the_coupling_eV": 2.48, "r²SCAN_gap_with_the_coupling_eV": 2.48, "valence_top_at": "zone-boundary point k = (0.5, 0, 0)", "conduction_bottom_at": "zone-boundary point k = (0.5, 0.5, 0)", "valence_spin_splitting_meV": 0, "valence_spin_splitting_coefficient_α_eV_Å": "under 0.05", "conduction_spin_splitting_meV": 0, "conduction_spin_splitting_coefficient_α_eV_Å": "under 0.05"}, "structure": {"cell": {"a": 4.766, "b": 10.628, "c": 10.413, "beta": 100.11}, "sites": [["Zn", "2a", -0.0048, 0.1453, -0.0009], ["C", "2a", 0.0223, 0.041, 0.7297], ["C", "2a", 0.0879, 0.7317, 0.2223], ["C", "2a", 0.1439, 0.5015, 0.2208], ["C", "2a", 0.1538, 0.1503, 0.6805], ["C", "2a", 0.2046, 0.3774, 0.6764], ["C", "2a", 0.2509, 0.3965, 0.1707], ["C", "2a", 0.3404, 0.1382, 0.5892], ["C", "2a", 0.3864, 0.6348, 0.0817], ["C", "2a", 0.4247, 0.4079, 0.0743], ["C", "2a", 0.4509, 0.2434, 0.5403], ["C", "2a", 0.4966, 0.475, 0.5332], ["C", "2a", 0.5352, 0.2932, 0.0195], ["O", "2a", 0.398, 0.1908, 0.0115], ["O", "2a", 0.7757, 0.301, 0.9837], ["N", "2a", 0.8126, 0.0776, 0.3524], ["N", "2a", 0.83, 0.1407, 0.2488], ["N", "2a", 0.9311, 0.0364, 0.8442], ["N", "2a", 0.9605, 0.0691, 0.1692], ["H", "2a", 0.0107, 0.4934, 0.2949], ["H", "2a", 0.2059, 0.3041, 0.2061], ["H", "2a", 0.3986, 0.0457, 0.5583], ["H", "2a", 0.5924, 0.233, 0.4701], ["H", "2a", 0.6355, 0.4672, 0.4616], ["H", "2a", 0.9368, 0.2796, 0.788]], "relaxed_in": "r²SCAN+rVV10", "starting_structure": "a measured one from the Crystallography Open Database"}, "ground_state": {"method": "r²SCAN+rVV10", "program": "dft", "energy_above_hull_meV_per_atom": 232, "magnetic_order": "none"}, "notes_on_the_results": {"notes": ["Without the coupling, neither edge is a threefold level that lies clear of the other bands, so no split-off energy is given.", "Spins at the valence edge: the band's two branches lie within 1 meV of each other. Near the zone-boundary point k = (0.5, 0, 0) they have no splitting that is linear in k, or one with a coefficient under 0.05 eV Å.", "Spins at the conduction edge: the band's two branches lie within 1 meV of each other. Near the zone-boundary point k = (0.5, 0.5, 0) they have no splitting that is linear in k, or one with a coefficient under 0.05 eV Å."]}, "run_times": {"this_property": ["r²SCAN single point, 2 runs (50 atoms): 14 s (20 k-points) and 35 s (84 k-points) on 16 vCPUs (AMD EPYC).", "r²SCAN single point with band energies, 2 runs (50 atoms, 20 k-points): 26 s (bands at 50 k-points) and 32 s (bands at 67 k-points) on 16 vCPUs (AMD EPYC).", "r²SCAN+SOC single point with band energies (50 atoms, 20 k-points, with a search for the band edges over many further k-points): 2.1 min on 16 vCPUs (AMD EPYC).", "Together these used 63 vCPU-minutes."]}}